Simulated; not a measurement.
{"formula": "Ba3SnTa2O9", "space_group": "P-3m1", "property": "large polarons", "method": {"name": "r²SCAN, by Fröhlich's model and Feynman's solution of it, from the band masses, the Born charges and the vibrations at Γ", "program": "dft", "known_error": "In our tests on six simple semiconductors and halides, the electrons' coupling lay within 20% of the value that follows from measurements in five (listed by Devreese, arXiv:cond-mat/0004497) and was half of it in CuCl (whose measured phonon we took from memory), and holes, edges of d or f bands and compounds of Pb, Bi or Po weren't tested."}, "notes": ["The values leave out spin–orbit coupling.", "The remaining notes are on the crystal's structure and ground state.", "The gap in r²SCAN is typically 20 to 30% too narrow, by our tests."], "values": {"electron_frohlich_coupling": null, "electron_polaron_binding_meV": null, "electron_polaron_mass_m_e": null, "hole_frohlich_coupling": null, "hole_polaron_binding_meV": null, "hole_polaron_mass_m_e": null, "mean_longitudinal_polar_phonon_meV": null}, "structure": {"cell": {"a": 5.918, "c": 7.633}, "sites": [["Ba", "1a", 0, 0, 0], ["Ba", "2d", "1/3", "2/3", 0.3136], ["Sn", "1b", 0, 0, 0.5], ["Ta", "2d", "1/3", "2/3", 0.8376], ["O", "3e", 0.5, 0, 0], ["O", "6i", 0.1759, 0.8241, 0.704]], "relaxed_in": "r²SCAN", "starting_structure": "a calculated one from the Alexandria database"}, "ground_state": {"method": "r²SCAN", "program": "dft", "energy_above_hull_meV_per_atom": 119, "magnetic_order": "none"}, "notes_on_the_results": {"notes": ["A vibration at Γ is imaginary, at 146i cm⁻¹, so the crystal would distort. That vibration's kinetic energy is 99% O. The model can't be solved with that vibration. ε∞, which doesn't depend on the vibrations, is 5.10."]}, "run_times": {"this_property": ["r²SCAN DFPT Γ-point phonons, permittivity and Born charges with their ground state (15 atoms, 100 k-points, further k-points of its own for the field's response): 56 s on 16 vCPUs (Intel Xeon).", "r²SCAN single point with band energies, 3 runs (15 atoms, 48 k-points): from 8 s (bands at 3 k-points) to 21 s (bands at 56 k-points) on 4 vCPUs (Intel Xeon), summing to 37 s.", "Together these used 17 vCPU-minutes."]}}